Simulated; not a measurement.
{"formula": "RbCeBe2Cl8", "space_group": "R-3", "property": "refractive index and optical absorption", "method": {"name": "r²SCAN+U by independent particles, moved to HSE06's gap, without excitons, local fields, phonons or spin–orbit coupling", "program": "dft", "known_error": "We have no test on magnets, and in our tests on 54 other crystals with direct gaps over 1.2 eV, it missed the refractive index measured below the gap by 3% on average."}, "notes": ["Spin–orbit coupling, which is left out, splits a partly filled f shell, and may change the gap and this spectrum markedly.", "The onsets share the error of HSE06's gap. We have no test on such magnets, and in our tests on 44 magnetic insulators of 3d metals HSE06 missed the measured gap by 0.7 eV on average.", "Coordinates of k are in the reciprocal axes of the conventional cell.", "The remaining notes are on the crystal's structure and ground state.", "In our tests on UO₂, CeO₂ and CeF₃, the gap in r²SCAN+U was about 1 to 3 eV too narrow (against the measured gaps in Chen and Kaltsoyannis, J. Phys. Chem. C 126, 11426, 2022; Lukens et al., Chemical Science, 2023; and Itoh et al., Journal of Luminescence, 2009).", "r²SCAN+U can choose the wrong magnetic order, or give one to a crystal that really has none."], "caution": "Some of these results are doubtful; see the notes after them.", "structure": {"cell": {"a": 6.263, "c": 27.851}, "sites": [["Rb", "3a", 0, 0, 0], ["Ce", "3b", 0, 0, 0.5], ["Be", "6c", 0, 0, 0.2532], ["Cl", "6c", 0, 0, 0.3225], ["Cl", "18f", 0.0159, 0.3156, 0.774]], "relaxed_in": "r²SCAN+U (U = 1 eV on Ce)", "starting_structure": "a calculated one from the Alexandria database"}, "values": {"refractive_index_at_long_wavelengths": 1.63, "electronic_permittivity": 2.65, "refractive_index_at_589_nm": 1.64, "refractive_index_at_589_nm_by_polarisation": {"across c": 1.64, "along c": 1.65}, "birefringence_at_long_wavelengths": 0.008, "birefringence_at_589_nm": 0.008, "abbe_number": 61, "onset_of_direct_absorption_at_1_per_μm_eV": 5.62, "onset_above_band_gap_eV": 0.81, "onset_of_direct_absorption_at_10_per_μm_eV": 7.43, "direct_absorption_at_589_nm_per_μm": 0, "efficiency_of_an_ideal_solar_cell_0.5_μm_thick_by_direct_absorption_percent": 0.0}, "ground_state": {"method": "r²SCAN+U", "program": "dft", "energy_above_hull_meV_per_atom": 46, "magnetic_order": "ferromagnetic", "kind_of_order_is_decided_in_this_method": false}, "notes_on_the_results": {"notes": ["Every transition is moved up by 2.68 eV, which makes the least direct gap 4.83 eV, as in HSE06. That is also its band gap, to within 0.02 eV.", "The transition across r²SCAN+U's least direct gap, at the zone-boundary point k = (0.5, 0, 0.5), is forbidden or nearly so: its Kane energy 2|p|²/m is under 0.01 eV. No transition at that point up to 3.0 eV higher has a mean Kane energy of 1 eV.", "Direct absorption that is under 1 per μm, but can still matter in a thick piece, begins at the least direct gap of 4.83 eV.", "The polarisations' onsets lie close together: their spread, from where one reaches 1 per μm to where all do, is 0.04 eV.", "Up to 12 eV, the mean ε₂, smoothed by 0.1 eV, has peaks of 1.8 at 8.8 eV and 3.9 at 10.7 eV.", "The shift exceeds the gap that it corrects, so the strength of the absorption near the edge is uncertain. Where that absorption is strong, the index is uncertain too, even at long wavelengths. In a magnet one shift for all transitions is crude, and those within an ion's own shell, which colour many such crystals, are missing. r²SCAN+U misplaces the f levels of Ce, so the transitions from or to them are unreliable.", "The remaining notes are on the crystal's structure and ground state.", "The magnetic order is undecided, since the lowest states are too close to rank with confidence."]}, "run_times": {"this_property": ["HSE06 single point with band energies (12 atoms, 25 k-points, bands at 4 k-points, spin-polarised): 3.9 min on 16 vCPUs (Intel Xeon).", "r²SCAN+U single point with independent-particle optics, 2 runs (12 atoms, 196 k-points, spin-polarised): 46 s (1 k-point for the optics, 34 empty bands) and 6.4 min (70 empty bands, k·p interpolation between the k-points) on 16 vCPUs (Intel Xeon).", "Together these used 2.9 vCPU-hours."]}}